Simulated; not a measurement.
{"formula": "ZnSnP2", "space_group": "I-42d", "property": "quasiparticle band gap", "method": {"name": "G₀W₀ from r²SCAN, without phonons or spin–orbit coupling, but for the values that name the coupling", "program": "dft", "known_error": "In our tests on 16 semiconductors with heavy atoms, none an oxide, G₀W₀ from r²SCAN missed the measured band gap by 0.2 eV on average without spin–orbit coupling, and by 0.13 with it."}, "notes": ["For the gap with spin–orbit coupling, each band edge is moved as the coupling moves it in r²SCAN.", "The DFT code gives the quasiparticle levels, and our own scripts extrapolate them in plane waves and k-points and interpolate them onto a denser mesh of k-points."], "structure": {"cell": {"a": 5.651, "c": 11.324}, "sites": [["Zn", "4a", 0, 0, 0], ["Sn", "4b", 0, 0, 0.5], ["P", "8d", 0.2283, 0.25, 0.125]], "relaxed_in": "r²SCAN", "starting_structure": "a calculated one from the Materials Project"}, "values": {"band_gap_eV": 1.66, "gap_type": "direct", "valence_top_at": "Γ", "conduction_bottom_at": "Γ", "least_direct_gap_eV": 1.66, "numerical_error_eV": 0.06, "quasiparticle_weight_at_valence_top": 0.76, "quasiparticle_weight_at_conduction_bottom": 0.78, "gap_between_the_same_states_in_r²SCAN_eV": 1.25, "gap_between_the_same_states_with_bare_exchange_eV": 6.7, "band_gap_with_spin_orbit_eV": 1.64, "least_direct_gap_with_spin_orbit_eV": 1.64}, "measured": ["The measured band gap is about 1.67 eV, at room temperature, by photoluminescence, on a bulk crystal, taken here to be of the form with space group I-42d (Nakatsuka et al., 2017).", "A measured gap includes the effects of vibrations and of spin–orbit coupling, which usually narrow it, and an optical one is lower again by the exciton's binding. Where the gap is indirect, a value that isn't said to be direct or indirect may be the lowest direct gap.", "Measured: band gap 1.66 eV (chalcopyrite, at Γ).", "Measured: band gap 1.45 eV (chalcopyrite, 300 K, direct, undoped).", "Measured: band gap 1.62 eV.", "Measured: band gap 1.45 eV (298 K)."], "ground_state": {"method": "r²SCAN", "program": "dft", "energy_above_hull_meV_per_atom": 0, "band_gap_eV": 1.25, "band_gap_with_spin_orbit_eV": 1.23, "magnetic_order": "none"}, "notes_on_the_results": {"notes": ["On 75 k-points, with the screening and the empty bands cut off at 100 eV, G₀W₀'s gap is an unconverged 1.71 eV. Extrapolating the mesh, from 32 and 75 points, changes that by +0.03 eV. Extrapolating the basis, by runs with harder PAW files and cutoffs of up to 260 eV on a coarser mesh, and by a remainder that is fitted to higher cutoffs in small cells, changes it by −0.07 eV. The numerical error is about ±0.06 eV, mostly from the basis."]}, "run_times": {"this_property": ["G₀W₀@r²SCAN quasiparticle energies with their ground state, 5 runs (8 atoms): from 23 s (4 k-points, 447 bands, 100 eV screening cutoff) to 22 min (4 k-points, 1,773 bands, 260 eV screening cutoff) on 4 vCPUs (Intel Xeon), summing to 28 min.", "G₀W₀@r²SCAN quasiparticle energies with their ground state (8 atoms, 75 k-points, 447 bands, 100 eV screening cutoff): 5.7 min on 16 vCPUs (Intel Xeon).", "r²SCAN single point with band energies (8 atoms, 75 k-points, bands at 15 k-points): 14 s on 4 vCPUs (Intel Xeon).", "r²SCAN+SOC single point with band energies (8 atoms, 75 k-points, with a search for the band edges): 31 s on 16 vCPUs (Intel Xeon).", "Together these used 3.5 vCPU-hours."]}}